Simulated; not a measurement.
{"formula": "Ra2Cu(PO4)2", "space_group": "C2/m", "property": "Bader charges", "method": {"name": "r²SCAN+U (U = 3 eV on Cu), with Bader's analysis of the density", "program": "our DFT code", "known_error": "In our tests on over 100 crystals, our DFT code's and VASP's mean charges of an element differed by 0.01 e in the median, and by about 0.3 e at most, in perchlorates, where our DFT code's match a calculation with all the electrons."}, "notes": ["Sites are numbered by element in the order of the structure's list, and are given only where an element's atoms differ by 0.05 e or more.", "A Bader charge is not an oxidation state: in a salt it's usually smaller, and in an alloy it also counts how the atoms share the space.", "Our own script averages the atoms' charges, and gives any maximum of the density on a bond between two like atoms of a non-metal or metalloid to those atoms.", "The values leave out spin–orbit coupling.", "The remaining notes are on the crystal's structure and ground state.", "Nearly all the compounds of Ra from which the hull is built are copies of like elements' compounds, so a missing competing phase is likelier than usual.", "In our tests on ten oxides and oxychlorides of divalent Cu, the gap in r²SCAN with a U missed measured ones by 0.4 eV on average, and was from 1.0 too narrow to 0.4 too wide.", "r²SCAN+U can choose the wrong magnetic order, or give one to a crystal that really has none."], "values": {"mean_charges_e": {"Ra": 1.72, "Cu": 1.26, "P": 3.85, "O": -1.55}, "charges_of_unlike_sites_e": {"O1": -1.59, "O2": -1.59, "O3": -1.51}, "mean_basin_volumes_Å3": {"Ra": 28.8, "Cu": 13.6, "P": 2.9, "O": 16.4}}, "structure": {"cell": {"a": 12.573, "b": 5.175, "c": 7.048, "beta": 105.47}, "sites": [["Ra", "4i", 0.3255, 0, 0.2851], ["Cu", "2a", 0, 0, 0], ["P", "4i", 0.3716, 0, 0.8013], ["O", "4i", 0.253, 0, 0.6653], ["O", "4i", 0.4548, 0, 0.6801], ["O", "8j", 0.1176, 0.2568, 0.0634]], "relaxed_in": "r²SCAN+U (U = 3 eV on Cu)", "starting_structure": "a guess, made by putting other elements into another crystal's structure, with its cell estimated from like compounds, by learned potentials and a fit to DFT's volumes"}, "ground_state": {"method": "r²SCAN+U", "program": "our DFT code", "energy_above_hull_meV_per_atom": 0, "magnetic_order": "antiferromagnetic"}, "notes_on_the_results": {"notes": ["The basins leave out 6% of the cell, where the density is under 0.001 electrons per bohr³."]}, "run_times": {"this_property": ["Our DFT code, r²SCAN+U single point with Bader charges (26 atoms, 96 k-points, spin-polarised): 74 s on 16 vCPUs (Intel Xeon)."]}}